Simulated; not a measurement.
{"formula": "B6As", "space_group": "R-3m", "property": "infrared spectrum", "method": {"name": "r²SCAN, from the harmonic vibrations at Γ and the Born charges", "program": "dft", "known_error": "In our tests of r²SCAN on 200 measured infrared and Raman lines of 41 crystals, half of the frequencies were within 1.6% and nine in ten within 7%, soft ones worst, but no intensity was compared with a measurement."}, "notes": ["By symmetry, the optical modes are 5A1g + 7Eg, seen in Raman spectra alone; 4A2u + 6Eu, seen in infrared spectra alone; and 2A1u + 2A2g, seen in neither.", "The lines are at their harmonic, transverse frequencies. Stability away from Γ wasn't calculated. Intensities are areas, averaged over directions and for a mole of the formula as it's written. A relative one has the largest as 100, and is null where symmetry forbids the line. Brackets give the direction of the field that is absorbed. Only the main shares of the kinetic energy are given. A line with no motion named may still stretch bonds.", "The remaining notes are on the crystal's structure and ground state.", "The gap in r²SCAN is typically 20 to 30% too narrow, by our tests."], "structure": {"cell": {"a": 6.132, "c": 11.896}, "sites": [["B", "18h", 0.1033, 0.8967, 0.3816], ["B", "18h", 0.1503, 0.8497, 0.5279], ["As", "6c", 0, 0, 0.1004]], "relaxed_in": "r²SCAN", "starting_structure": "a calculated one from the Materials Project"}, "values": {"infrared_active_lines": 10, "strongest_line_cm-1": 981, "its_intensity_km_per_mol": 121, "total_intensity_km_per_mol": 340, "highest_polar_longitudinal_frequency_cm-1": 984, "lines": [{"frequency_cm-1": 239, "symmetry": "A2u (∥ c)", "relative_intensity": 33, "raman_active": false, "kinetic_energy": "B 54%, As 46%"}, {"frequency_cm-1": 242, "symmetry": "Eg", "relative_intensity": null, "raman_active": true, "kinetic_energy": "As 92%"}, {"frequency_cm-1": 307, "symmetry": "A1g", "relative_intensity": null, "raman_active": true, "kinetic_energy": "As 99%"}, {"frequency_cm-1": 381, "symmetry": "Eu (⊥ c)", "relative_intensity": 27, "raman_active": false, "kinetic_energy": "B 60%, As 40%"}, {"frequency_cm-1": 422, "symmetry": "A2g", "relative_intensity": null, "raman_active": false, "kinetic_energy": "B 100%"}, {"frequency_cm-1": 475, "symmetry": "Eu (⊥ c)", "relative_intensity": 8, "raman_active": false, "kinetic_energy": "B 99%"}, {"frequency_cm-1": 515, "symmetry": "Eg", "relative_intensity": null, "raman_active": true, "kinetic_energy": "B 99%"}, {"frequency_cm-1": 557, "symmetry": "A1u", "relative_intensity": null, "raman_active": false, "kinetic_energy": "B 100%"}, {"frequency_cm-1": 586, "symmetry": "A2u (∥ c)", "relative_intensity": 15, "raman_active": false, "kinetic_energy": "B 100%", "motion": "stretches B–B"}, {"frequency_cm-1": 591, "symmetry": "Eu (⊥ c)", "relative_intensity": 7, "raman_active": false, "kinetic_energy": "B 98%"}, {"frequency_cm-1": 634, "symmetry": "A1g", "relative_intensity": null, "raman_active": true, "kinetic_energy": "B 100%"}, {"frequency_cm-1": 687, "symmetry": "Eg", "relative_intensity": null, "raman_active": true, "kinetic_energy": "B 96%"}, {"frequency_cm-1": 737, "symmetry": "Eg", "relative_intensity": null, "raman_active": true, "kinetic_energy": "B 99%"}, {"frequency_cm-1": 749, "symmetry": "A1g", "relative_intensity": null, "raman_active": true, "kinetic_energy": "B 100%"}, {"frequency_cm-1": 756, "symmetry": "Eu (⊥ c)", "relative_intensity": 24, "raman_active": false, "kinetic_energy": "B 99%"}, {"frequency_cm-1": 799, "symmetry": "Eu (⊥ c)", "relative_intensity": 3, "raman_active": false, "kinetic_energy": "B 99%", "motion": "stretches B–B"}, {"frequency_cm-1": 802, "symmetry": "A2g", "relative_intensity": null, "raman_active": false, "kinetic_energy": "B 100%"}, {"frequency_cm-1": 803, "symmetry": "Eg", "relative_intensity": null, "raman_active": true, "kinetic_energy": "B 99%"}, {"frequency_cm-1": 843, "symmetry": "A2u (∥ c)", "relative_intensity": 16, "raman_active": false, "kinetic_energy": "B 99%", "motion": "stretches B–B"}, {"frequency_cm-1": 892, "symmetry": "A1u", "relative_intensity": null, "raman_active": false, "kinetic_energy": "B 100%", "motion": "stretches B–B"}, {"frequency_cm-1": 909, "symmetry": "A2u (∥ c)", "relative_intensity": 47, "raman_active": false, "kinetic_energy": "B 100%"}, {"frequency_cm-1": 973, "symmetry": "A1g", "relative_intensity": null, "raman_active": true, "kinetic_energy": "B 100%", "motion": "stretches B–B"}, {"frequency_cm-1": 974, "symmetry": "Eg", "relative_intensity": null, "raman_active": true, "kinetic_energy": "B 98%", "motion": "stretches B–B"}, {"frequency_cm-1": 981, "symmetry": "Eu (⊥ c)", "relative_intensity": 100, "raman_active": false, "kinetic_energy": "B 99%", "motion": "stretches B–B"}, {"frequency_cm-1": 994, "symmetry": "A1g", "relative_intensity": null, "raman_active": true, "kinetic_energy": "B 100%", "motion": "stretches B–B"}, {"frequency_cm-1": 1022, "symmetry": "Eg", "relative_intensity": null, "raman_active": true, "kinetic_energy": "B 100%", "motion": "stretches B–B"}]}, "ground_state": {"method": "r²SCAN", "program": "dft", "energy_above_hull_meV_per_atom": 0, "magnetic_order": "none"}, "notes_on_the_results": {"notes": ["The Born charges, as means over directions and each element's atoms, are −0.15 for B and 0.92 for As."]}, "run_times": {"this_property": ["r²SCAN DFPT Γ-point phonons, permittivity and Born charges with their ground state (14 atoms, 5×5×5 k-mesh, 5×5×5 k-mesh for the density and further k-points of its own for the field's response): 18 s on 16 vCPUs (AMD EPYC)."]}}